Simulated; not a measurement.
{"title": "Co-reactant's ligand exchange, on α-cristobalite SiO₂(101) with 4.9 single silanols per nm²: first Hf(NEtMe)₄ binds at O–H and loses NEtMe as HNEtMe; and in this step HCOOH replaces the grafted group's NEtMe with O₂CH, releasing HNEtMe", "sort": "co-reactant's ligand exchange", "process": "Steps of this sort occur in a co-reactant's half-cycle of atomic layer deposition. These molecules and this surface are one of many combinations that were calculated for comparison, and need not be a working process.", "equation": "O–Hf(NEtMe)₃* + HCOOH → O–Hf(NEtMe)₂(O₂CH)* + HNEtMe", "notation": "A star marks what is bound to the surface. The atoms before a grafted atom count the surface's hydrogens that its ligands have taken, and it may be bonded to more. NEtMe is ethylmethylamido.", "surface": "α-cristobalite SiO₂(101) with 4.9 single silanols per nm², carrying the product of O–H* + Hf(NEtMe)₄ → O–Hf(NEtMe)₃* + HNEtMe. Its Hf atom is bonded to one O and one OH of the face's own", "molecules": ["Hf(NEtMe)₄, tetrakis(ethylmethylamido)hafnium (TEMAH)", "HCOOH, formic acid", "HNEtMe, ethylmethylamine"], "series": [{"series": "on α-cristobalite SiO₂(101) with 4.9 single silanols per nm²: first M(NEtMe)₄ binds at O–H and loses NEtMe as HNEtMe; and in this step HCOOH replaces the grafted group's NEtMe with O₂CH, releasing HNEtMe", "what_changes": "the central atom M", "here": "Hf"}, {"series": "on α-cristobalite SiO₂(101) with 4.9 single silanols per nm²: first HfL₄ binds at O–H and loses L as HL; and in this step HCOOH replaces the grafted group's L with O₂CH, releasing HL", "what_changes": "the ligand L", "here": "NEtMe"}, {"series": "on α-cristobalite SiO₂(101) with 4.9 single silanols per nm²: first Hf(NEtMe)₄ binds at O–H and loses NEtMe as HNEtMe; and in this step HY replaces the grafted group's NEtMe with Y, releasing HNEtMe", "what_changes": "the molecule HY", "here": "HCOOH"}], "method": {"slab": "The slab was cut from the bulk crystal, with two sheets of tetrahedra. Its lowest layers are held at the bulk's places, and their cut bonds are capped with H. Its top was annealed with the learned potential PET-MAD-S 1.6, and r²SCAN+rVV10 then chose among several forms. The cell has r²SCAN+rVV10's own lattice constants. For this record DFT relaxed all but the 40 held atoms of the slab's 148 (HfSi₃₂C₉H₃₉N₃O₆₄), in a periodic cell of 12.86 by 12.86 Å at 99° (1.63 nm²) that is 27.5 Å high.", "dft": "Plane-wave PAW DFT in our DFT code, with a cutoff of 540 eV (around which the plane waves fade out), the Γ point alone, Gaussian smearing of 0.01 eV and a dipole correction. Each gas is one molecule in a box, at the same cutoff. Structures were converged on r²SCAN+rVV10's own forces, to 0.03 eV/Å unless a doubt says otherwise, by our optimiser, in which a learned potential only chooses the next point. Each energy is then a single point with a search for lower electronic states, magnetic ones included. The values in HSE06-D3(BJ), rev-vdW-DF2, RPBE and ωB97M-V are such single points on r²SCAN+rVV10's structures, and not those methods' own minima or saddles. RPBE has no dispersion term, so can put a state that dispersion binds, as it does a large adsorbed molecule, far too high.", "search": "Paths were searched with the potential PET-MAD (PET-MAD-S 1.6, learned from r²SCAN without spin), with D3(BJ) added. From 6 choices of reacting atoms it relaxed 318 poses with the bonds half made, tried to climb from 37 of them to saddles, and drove the bonds from 30 other starts, and found 59 paths, repeats included. The choices were of these sorts: at the grafted Hf, with the molecule's hydrogen going straight to the NEtMe; at the grafted Hf, with the acid's other oxygen binding. A second learned potential made 149 further searches for saddles and relaxed 200 poses of the adsorbed gas. 9 of the lowest paths were then tried in DFT. The record gives one that runs downhill from the gas if there is one, and otherwise the lowest, preferring those without side reactions. Each saddle has a negative curvature in DFT, and was followed down on both sides. A lower path, or another reaction altogether, may exist. Any barrier between the gas and the path's start wasn't searched for in DFT.", "zero_point_terms": "They are harmonic, from the vibrations of 19 atoms at and around the reacting bonds, with all the others held. Each is for r²SCAN+rVV10's own states, and needn't suit a method whose value is between others. None is given for a value whose free molecule isn't wholly among those atoms.", "warnings": "The optimiser's points go through the program's interface for dynamics, which can warn of a trajectory's energy whenever the search jumps to an unrelated structure. A real change of electronic state at a given structure shows against its single point, and is then listed as a doubt."}, "known_errors": ["This sort of step missed our check against measurements. Against 4 measured apparent activation energies, of silanes with silica's OH and of water with Al–CH₃, with zero-point terms added, r²SCAN+rVV10 was off by 0.27 eV on average (31% of their mean size), and too low in 2. On the same structures the error was 0.26 eV (30%) in HSE06-D3(BJ), 0.28 eV (33%) in rev-vdW-DF2, 0.48 eV (56%) in RPBE. Of 5 differences over 0.3 eV between those cases, r²SCAN+rVV10 had the right sign in 3, and was off by 0.45 eV (55%) on average. One reference was measured in supercritical CO₂, and one is our slope through two measured rates. No barrier of a metal precursor, or on a nitride, was checked. As a rough test of energies, one molecule's ligand exchanges in r²SCAN+rVV10 released this share of a whole cycle's measured heat, which includes the film's condensation: 72% for Al₂O₃.", "In 97 random steps of this kind, searched with one potential, a second search with twice the tries found a path more than 0.1 eV lower, or one with no barrier, in 16, where barriers averaged 0.9 eV. Three slower ones hadn't ended, and neither search can find a mechanism that wasn't among its routes.", "On our structures, mostly of non-metals, VASP's single points repeated 133 of r²SCAN+rVV10's barriers to 0.008 eV on average (1% of their mean size), and 159 reaction energies to 0.012 eV (1%). A finer k-mesh moved such values by under 0.01 eV on average (under 1%), and by 0.17 eV at most.", "Energies are electronic ones, extrapolated to no smearing, with no zero-point, thermal or entropy terms and no spin–orbit coupling. They hold for this slab and coverage, and the slab's size wasn't varied for this case."], "doubts": ["Some of these results are doubtful; see the notes after them."], "reacting_bonds": {"site_and_mechanism": "at the grafted Hf, with the acid's other oxygen binding", "bonds_to_form": ["H152–N127", "Hf112–O151"], "bonds_to_break": ["O149–H152"], "bonds_free_to_break_or_stay": ["Hf112–N127"]}, "outcome": "One saddle was found on the path.", "values": [{"quantity": "barrier", "definition": "The energy of the saddle less that of the adsorbed complex. The path itself starts 0.47 eV above the latter, and no barrier between those two was calculated.", "eV": {"r²SCAN+rVV10": 0.48, "HSE06-D3(BJ)": 0.54, "rev-vdW-DF2": 0.49, "RPBE": 0.35, "ωB97M-V": 0.51}, "agreement": "The slab's 4 methods with dispersion span 0.06 eV, or 13% of r²SCAN+rVV10's value.", "zero_point_term_to_add_eV": {"r²SCAN+rVV10": -0.03}}, {"quantity": "saddle's energy from the gas", "definition": "The energy of the saddle less that of the reactants apart. It's negative where the saddle lies below the gas's level.", "eV": {"r²SCAN+rVV10": -0.31, "HSE06-D3(BJ)": -0.16, "rev-vdW-DF2": -0.2, "RPBE": 0.42, "ωB97M-V": -0.24}, "agreement": "The slab's 4 methods with dispersion agree on the sign, and span 0.15 eV, or 48% of r²SCAN+rVV10's value. RPBE, without dispersion, has the opposite sign to r²SCAN+rVV10.", "zero_point_term_to_add_eV": {"r²SCAN+rVV10": 0.04}}, {"quantity": "reverse barrier", "definition": "The energy of the saddle less that of the path's end.", "eV": {"r²SCAN+rVV10": 0.7, "HSE06-D3(BJ)": 0.64, "rev-vdW-DF2": 0.63, "RPBE": 0.29, "ωB97M-V": 0.72}, "agreement": "The slab's 4 methods with dispersion span 0.09 eV, or 13% of r²SCAN+rVV10's value.", "zero_point_term_to_add_eV": {"r²SCAN+rVV10": -0.06}}, {"quantity": "largest rise", "definition": "Each method's own largest rise from one state to a later one, between the reactants and the products, among the states that it calculated. In r²SCAN+rVV10 it's from the adsorbed complex to the saddle.", "eV": {"r²SCAN+rVV10": 0.48, "HSE06-D3(BJ)": 0.54, "rev-vdW-DF2": 0.49, "RPBE": 0.42, "ωB97M-V": 0.51}, "agreement": "The slab's 4 methods with dispersion span 0.06 eV, or 13% of r²SCAN+rVV10's value.", "zero_point_term_to_add_eV": {"r²SCAN+rVV10": -0.03}}, {"quantity": "adsorption energy", "definition": "The energy of the adsorbed complex less that of the reactants apart. It's negative where the gas binds, before it reacts. Only places near the reacting sites were searched.", "eV": {"r²SCAN+rVV10": -0.79, "HSE06-D3(BJ)": -0.7, "rev-vdW-DF2": -0.69, "RPBE": 0.07, "ωB97M-V": -0.74}, "agreement": "The slab's 4 methods with dispersion agree on the sign, and span 0.10 eV, or 13% of r²SCAN+rVV10's value. RPBE, without dispersion, has the opposite sign to r²SCAN+rVV10.", "zero_point_term_to_add_eV": {"r²SCAN+rVV10": 0.07}}, {"quantity": "reaction energy", "definition": "The energy of the products apart less that of the reactants apart. It's negative where the step releases energy. The surface after was relaxed from this path's end, and may not be in its lowest form.", "eV": {"r²SCAN+rVV10": -0.89, "HSE06-D3(BJ)": -0.81, "rev-vdW-DF2": -0.79, "RPBE": -0.98, "ωB97M-V": -0.83}, "agreement": "The slab's 4 methods with dispersion agree on the sign, and span 0.10 eV, or 11% of r²SCAN+rVV10's value. RPBE, without dispersion, has the same sign as r²SCAN+rVV10."}, {"quantity": "reaction energy to the lowest product found", "definition": "The same equation's energy, to the lowest product of a separate search over sites and conformers, which a learned potential proposed and DFT relaxed. No path to that product was calculated. This case's series take this value. Its route or site, before it relaxed: at the grafted Hf, with the molecule's hydrogen going straight to the NEtMe. In it Hf112 is bonded to O98, N127, N115, O149, O151, O104 and C150; O149 is bonded to C150 and Hf112.", "eV": {"r²SCAN+rVV10": -1.13, "HSE06-D3(BJ)": -1.04, "rev-vdW-DF2": -1.03, "RPBE": -1.35, "ωB97M-V": -1.11}, "agreement": "The slab's 4 methods with dispersion agree on the sign, and span 0.10 eV, or 9% of r²SCAN+rVV10's value. RPBE, without dispersion, has the same sign as r²SCAN+rVV10."}, {"quantity": "reaction energy before anything leaves", "definition": "The energy of the path's end less that of the reactants apart.", "eV": {"r²SCAN+rVV10": -1.01, "HSE06-D3(BJ)": -0.8, "rev-vdW-DF2": -0.83, "RPBE": 0.13, "ωB97M-V": -0.96}, "agreement": "The slab's 4 methods with dispersion agree on the sign, and span 0.21 eV, or 21% of r²SCAN+rVV10's value. RPBE, without dispersion, has the opposite sign to r²SCAN+rVV10.", "zero_point_term_to_add_eV": {"r²SCAN+rVV10": 0.09}}, {"quantity": "desorption energy of what leaves", "definition": "The energy of the products apart less that of the path's end. It includes the surface's relaxation afterwards, and no barrier to it was searched for.", "eV": {"r²SCAN+rVV10": 0.12, "HSE06-D3(BJ)": -0.01, "rev-vdW-DF2": 0.04, "RPBE": -1.11, "ωB97M-V": 0.13}, "agreement": "The slab's 4 methods with dispersion lie on both sides of zero, and span 0.14 eV, or 117% of r²SCAN+rVV10's value. RPBE, without dispersion, has the opposite sign to r²SCAN+rVV10."}], "notes": ["The first search's path had its top at -0.26 eV from the reactants apart in r²SCAN+rVV10, and a saddle at which none of the step's bonds was clearly changing. So the search was repeated from another seed. This record gives the second path. The first's last energy is -1.92 eV.", "No rate is given, since the barrier or the vibrations that were calculated don't support one."], "states": {"about": "All of these are r²SCAN+rVV10's, unless a key names another method. An atom's number is its place in the cell, and a bonded neighbour is any atom within about 1.3 times the sum of the covalent radii, which at a saddle can be a mere contact. Energies count from the surface before the step, with any arriving gas far away. An imaginary wavenumber is from DFT's curvature along a direction that the optimiser's model gave, so its size is a lower limit. Stiff vibrations are the harmonic ones above 1300 cm⁻¹, of the atoms around the reacting bonds alone. A slab's gap and edges are those of the whole thin slab at its k-points, surface states and underside included, so they aren't the material's own. Where a molecule has no bound empty level, its LUMO is a state of its box. The dipole is the whole cell's, and is positive where its positive end is on top.", "in_order": [{"state": "the surface before the step", "is": "a minimum", "lengths_Å": {"Hf112–N127": 2.03}, "bonded_neighbours_Å": {"Hf112": "O98 1.99, O104 2.53, N127 2.03, N139 2.04, N115 2.11", "N127": "C128 1.45, C126 1.46, Hf112 2.03"}, "bader_charges_e": {"Hf112": 2.52, "N127": -1.25}, "gap_eV": {"r²SCAN+rVV10": 3.57, "HSE06-D3(BJ)": 4.36}, "band_edges_from_the_vacuum_eV": {"r²SCAN+rVV10": {"highest_filled": -4.76, "lowest_empty": -1.2}, "HSE06-D3(BJ)": {"highest_filled": -5.38, "lowest_empty": -1.02}}, "dipole_e_Å": 0.29}, {"state": "the arriving gas", "is": "a molecule of CH₂O₂", "lengths_Å": {"O149–H152": 0.97}, "stiff_vibrations_per_cm": [1303, 1405, 1809, 3031, 3708], "bonded_neighbours_Å": {"O149": "H152 0.97, C150 1.34", "O151": "C150 1.20", "H152": "O149 0.97"}, "bader_charges_e": {"O149": -1.15, "O151": -1.21, "H152": 0.59}, "homo_lumo_gap_eV": {"r²SCAN+rVV10": 6.06, "HSE06-D3(BJ)": 7.47}}, {"state": "the adsorbed complex", "is": "a minimum off the path, the lowest that was found with the gas whole, which may lie at another site", "energy_eV": -0.79, "lengths_Å": {"O149–H152": 0.98, "O151–H108": 1.63, "H152–O85": 1.96}, "bonded_neighbours_Å": {"O85": "Si81 1.64, Si61 1.64", "H108": "O104 0.99", "O149": "H152 0.98, C150 1.32", "O151": "C150 1.22", "H152": "O149 0.98"}, "bader_charges_e": {"O85": -1.68, "H108": 0.67, "O149": -1.18, "O151": -1.24, "H152": 0.63, "sum over the atoms from the gas": 0.02}, "gap_eV": {"r²SCAN+rVV10": 2.89, "HSE06-D3(BJ)": 4.0}, "dipole_e_Å": 0.27}, {"state": "the path's start", "is": "a minimum", "energy_eV": -0.33, "lengths_Å": {"H152–N127": 1.79, "Hf112–O151": 3.91, "O149–H152": 1.01, "Hf112–N127": 2.06}}, {"state": "the saddle", "is": "a saddle", "energy_eV": -0.31, "lengths_Å": {"H152–N127": 1.68, "Hf112–O151": 3.21, "O149–H152": 1.03, "Hf112–N127": 2.07}, "angles_deg": {"O149–H152–N127": 165, "Hf112–N127–H152": 105, "N127–Hf112–O151": 73}, "imaginary_wavenumber_per_cm": 32, "bonded_neighbours_Å": {"Hf112": "O98 1.99, O104 2.68, N139 2.02, N127 2.07, N115 2.14", "N127": "C128 1.46, C126 1.47, Hf112 2.07", "O149": "H152 1.03, C150 1.31", "O151": "C150 1.21", "H152": "O149 1.03"}, "bader_charges_e": {"Hf112": 2.53, "N127": -1.26, "O149": -1.21, "O151": -1.25, "H152": 0.6}, "gap_eV": {"r²SCAN+rVV10": 3.94, "HSE06-D3(BJ)": 4.77}, "dipole_e_Å": 0.26}, {"state": "the path's end", "is": "a minimum", "energy_eV": -1.01, "lengths_Å": {"H152–N127": 1.04, "Hf112–O151": 2.11, "O149–H152": 1.79, "Hf112–N127": 2.31}, "bonded_neighbours_Å": {"Hf112": "O98 2.03, O151 2.11, O104 2.46, N139 2.11, N115 2.14, N127 2.31", "N127": "H152 1.04, C128 1.48, C126 1.50, Hf112 2.31", "O149": "C150 1.23", "O151": "C150 1.29, Hf112 2.11", "H152": "N127 1.04"}, "bader_charges_e": {"Hf112": 2.62, "N127": -1.16, "O149": -1.24, "O151": -1.29, "H152": 0.45}, "gap_eV": {"r²SCAN+rVV10": 3.7, "HSE06-D3(BJ)": 4.71}, "dipole_e_Å": 0.2}, {"state": "the surface after the step", "is": "a minimum", "lengths_Å": {"Hf112–O151": 2.05}, "stiff_vibrations_per_cm": [1426, 1688, 2984, 3731], "bonded_neighbours_Å": {"Hf112": "O98 1.97, O151 2.05, O104 2.40, N139 2.02, N115 2.07, C114 2.83", "O149": "C150 1.22", "O151": "C150 1.30, Hf112 2.05"}, "bader_charges_e": {"Hf112": 2.58, "O149": -1.23, "O151": -1.27}, "gap_eV": {"r²SCAN+rVV10": 4.28, "HSE06-D3(BJ)": 5.11}, "band_edges_from_the_vacuum_eV": {"r²SCAN+rVV10": {"highest_filled": -5.62, "lowest_empty": -1.34}, "HSE06-D3(BJ)": {"highest_filled": -6.27, "lowest_empty": -1.16}}, "dipole_e_Å": 0.17}, {"state": "the leaving gas", "is": "a molecule of C₃H₉N", "lengths_Å": {"H152–N127": 1.01}, "bonded_neighbours_Å": {"N127": "H152 1.01, C128 1.45, C126 1.45", "H152": "N127 1.01"}, "bader_charges_e": {"N127": -1.03, "H152": 0.33}, "homo_lumo_gap_eV": {"r²SCAN+rVV10": 5.15, "HSE06-D3(BJ)": 5.6}}]}, "structures": {"about": "Positions in Å of the reacting groups and the atoms that hold them, with the vacuum along +z. The slab is periodic in its plane, so two bonded atoms may be printed a cell apart. The minima and saddles are r²SCAN+rVV10's.", "the path's start": "O98 1.52 11.25 13.90; O104 4.57 11.63 14.15; Hf112 2.38 11.72 15.63; N115 2.77 13.81 15.86; C125 -1.48 11.24 15.60; C126 -0.49 12.16 16.29; N127 0.71 11.49 16.82; C128 0.39 10.34 17.67; H129 -1.97 10.56 16.30; H130 -0.98 10.63 14.84; H131 -2.26 11.83 15.11; H132 -0.16 12.93 15.58; H133 -1.00 12.70 17.11; H134 1.30 9.99 18.16; H135 -0.04 9.51 17.11; H136 -0.33 10.62 18.44; N139 3.55 10.34 16.49; O149 0.80 12.79 19.25; C150 1.93 12.62 19.92; O151 2.95 12.16 19.47; H152 0.93 12.43 18.32; H153 1.83 12.98 20.96", "the saddle": "O98 1.53 11.25 13.94; O104 4.57 11.63 14.14; Hf112 2.38 11.68 15.69; N115 2.74 13.78 15.85; C125 -1.51 11.22 15.58; C126 -0.52 12.12 16.30; N127 0.67 11.43 16.83; C128 0.32 10.27 17.65; H129 -2.02 10.55 16.27; H130 -1.01 10.62 14.82; H131 -2.28 11.83 15.09; H132 -0.17 12.89 15.59; H133 -1.03 12.66 17.11; H134 1.22 9.88 18.12; H135 -0.13 9.46 17.06; H136 -0.39 10.54 18.44; N139 3.57 10.20 16.39; O149 1.04 12.61 19.22; C150 2.32 12.52 19.52; O151 3.20 12.20 18.74; H152 0.96 12.30 18.24; H153 2.51 12.77 20.57", "the path's end": "O98 1.56 11.22 14.06; O104 4.50 11.76 14.17; Hf112 2.60 11.70 15.73; N115 2.85 13.83 15.72; C125 -1.55 11.29 15.40; C126 -0.62 12.18 16.18; N127 0.56 11.47 16.78; C128 0.22 10.14 17.32; H129 -2.09 10.59 16.05; H130 -1.01 10.71 14.65; H131 -2.29 11.90 14.89; H132 -0.23 12.97 15.53; H133 -1.16 12.67 17.00; H134 1.10 9.74 17.83; H135 -0.07 9.46 16.52; H136 -0.59 10.22 18.04; N139 3.94 10.08 15.93; O149 1.46 12.25 19.29; C150 2.64 12.10 18.97; O151 3.08 11.85 17.78; H152 0.79 11.99 17.65; H153 3.44 12.17 19.74"}, "notes_on_the_results": {"doubts": ["The path's start lies 0.47 eV above the adsorbed complex. No path up to it was converged, so a higher saddle may lie there. Or a much easier way may start from that complex."]}, "run_times": ["search for the lowest product with the learned potential PET-MAD and D3(BJ), 2 runs (153 to 161 atoms): 855 to 1,077 s each on 16 vCPUs (AMD EPYC).", "first guesses at the step's saddles with the learned potential PET-MAD and D3(BJ), 3 runs (153 to 161 atoms): 734 to 947 s each on 16 vCPUs (AMD EPYC).", "relaxations with a learned potential, and not DFT, 4 runs (140 to 153 atoms): 25 to 71 s each on one shared H100.", "checks of the proposed structures with the learned potential PET-MAD and D3(BJ), 4 runs (153 to 161 atoms): 67 to 631 s each on 8 vCPUs (AMD EPYC, Intel Xeon).", "r²SCAN+rVV10 relaxation in our DFT code, with the learned potential PET-MAD choosing the steps, 21 runs (112 to 153 atoms): 32 to 559 s each on 16 vCPUs (AMD EPYC, AMD EPYC 9755, Intel Xeon, Intel Xeon Platinum 8488C).", "r²SCAN+rVV10 single point in our DFT code, with a search for lower electronic states, 27 runs (112 to 153 atoms): 43 to 248 s each on 16 vCPUs (AMD EPYC, AMD EPYC 9755, Intel Xeon).", "r²SCAN+rVV10 relaxation of a molecule in our DFT code, with the learned potential PET-MAD choosing the steps (49 atoms): 60 s on 16 vCPUs (AMD EPYC).", "r²SCAN+rVV10 single point of a molecule in our DFT code, with a search for lower electronic states (49 atoms): 68 s on 16 vCPUs (AMD EPYC).", "search for the step's paths with the learned potential PET-MAD and D3(BJ), 2 runs (153 atoms): 8,950 to 11,308 s each on 16 vCPUs (AMD EPYC).", "searches for saddles and their ends with a learned potential, and not DFT, 6 runs (153 atoms): 11 to 459 s each on one shared H100.", "turning groups about their bonds, with no energies, 2 runs: 3 to 4 s each on 4 vCPUs (AMD EPYC, Intel Xeon).", "r²SCAN+rVV10 relaxation of a molecule in our DFT code, with the learned potential PET-MAD choosing the steps, 5 runs (5 to 13 atoms): 20 to 72 s each on 8 vCPUs (AMD EPYC, AMD EPYC 9755, Intel Xeon).", "r²SCAN+rVV10 single point of a molecule in our DFT code, with a search for lower electronic states, 5 runs (5 to 13 atoms): 16 to 49 s each on 8 vCPUs (AMD EPYC, AMD EPYC 9755, Intel Xeon).", "r²SCAN+rVV10 search for saddles and their ends in our DFT code, with the learned potential PET-MAD choosing the steps, 2 runs (153 atoms): 3,222 to 8,581 s each on 16 vCPUs (Intel Xeon).", "rev-vdW-DF2 single point in our DFT code, with a search for lower electronic states, 2 runs (140 to 148 atoms): 62 to 75 s each on 16 vCPUs (AMD EPYC).", "RPBE single point in our DFT code, with a search for lower electronic states, 2 runs (140 to 148 atoms): 64 to 81 s each on 16 vCPUs (Intel Xeon).", "HSE06-D3(BJ) single point in our DFT code, with a search for lower electronic states (140 atoms): 713 s on 16 vCPUs (Intel Xeon).", "ωB97M-V single point in our DFT code, with a search for lower electronic states (140 atoms): 1,929 s on 16 vCPUs (Intel Xeon).", "rev-vdW-DF2 single point of a molecule in our DFT code, with a search for lower electronic states, 3 runs (5 to 13 atoms): 10 to 26 s each on 8 vCPUs (AMD EPYC).", "RPBE single point of a molecule in our DFT code, with a search for lower electronic states, 3 runs (5 to 13 atoms): 7 to 13 s each on 8 vCPUs (AMD EPYC).", "HSE06-D3(BJ) single point of a molecule in our DFT code, with a search for lower electronic states, 3 runs (5 to 13 atoms): 16 to 52 s each on 8 vCPUs (AMD EPYC, Intel Xeon).", "ωB97M-V single point of a molecule in our DFT code, with a search for lower electronic states, 3 runs (5 to 13 atoms): 42 to 76 s each on 8 vCPUs (AMD EPYC).", "HSE06-D3(BJ) single point in our DFT code, with a search for lower electronic states (148 atoms): 20 s on one H200.", "ωB97M-V single point in our DFT code, with a search for lower electronic states (148 atoms): 35 s on one H200.", "rev-vdW-DF2 single points on 4 structures in our DFT code, with a search for lower electronic states, 2 runs (153 atoms): 239 to 322 s each on 16 vCPUs (AMD EPYC, Intel Xeon).", "RPBE single points on 4 structures in our DFT code, with a search for lower electronic states, 2 runs (153 atoms): 161 to 331 s each on 16 vCPUs (AMD EPYC, Intel Xeon).", "HSE06-D3(BJ) single points on 4 structures in our DFT code, with a search for lower electronic states (153 atoms): 3,022 s on 16 vCPUs (Intel Xeon).", "a run of our DFT code that needed more memory (140 atoms): 718 s on 16 vCPUs (Intel Xeon).", "ωB97M-V single points on 4 structures in our DFT code, with a search for lower electronic states (153 atoms): 3,592 s on 32 vCPUs (AMD EPYC 9755).", "r²SCAN+rVV10 force constants by finite differences in our DFT code, 10 runs (140 to 153 atoms): 652 to 2,574 s each on 16 vCPUs (AMD EPYC, Intel Xeon).", "r²SCAN+rVV10 force constants by finite differences in our DFT code, 3 runs (5 to 13 atoms): 65 to 203 s each on 8 vCPUs (AMD EPYC).", "HSE06-D3(BJ) single points on 4 structures in our DFT code, with a search for lower electronic states (153 atoms): 66 s on one H100.", "ωB97M-V single points on 4 structures in our DFT code, with a search for lower electronic states (153 atoms): 120 s on one H100."]}